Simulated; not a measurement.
{"formula": "Ti2RhCu3", "space_group": "Fddd", "property": "Bader charges", "method": {"name": "r²SCAN, with Bader's analysis of the density", "program": "our DFT code", "known_error": "In our tests on over 100 crystals, our DFT code's and VASP's mean charges of an element differed by 0.01 e in the median, and by about 0.3 e at most, in perchlorates, where our DFT code's match a calculation with all the electrons."}, "notes": ["Sites are numbered by element in the order of the structure's list, and are given only where an element's atoms differ by 0.05 e or more.", "A Bader charge is not an oxidation state: in a salt it's usually smaller, and in an alloy it also counts how the atoms share the space.", "Our own script averages the atoms' charges, and gives any maximum of the density on a bond between two like atoms of a non-metal or metalloid to those atoms.", "Electrons between the atoms, as in an electride, count as an atom's unless the density has a maximum there."], "caution": "The crystal's structure or ground state is in some doubt; see the notes after the results.", "values": {"mean_charges_e": {"Ti": 1.35, "Rh": -1.35, "Cu": -0.45}, "charges_of_unlike_sites_e": {"Cu1": -0.39, "Cu2": -0.48}, "mean_basin_volumes_Å3": {"Ti": 10.0, "Rh": 19.6, "Cu": 13.7}}, "structure": {"origin_choice": 2, "cell": {"a": 5.333, "b": 7.599, "c": 15.945}, "sites": [["Ti", "16g", 0.125, 0.125, 0.3023], ["Rh", "8a", 0.125, 0.125, 0.125], ["Cu", "8b", 0.125, 0.125, 0.625], ["Cu", "16g", 0.125, 0.125, 0.4659]], "relaxed_in": "r²SCAN", "starting_structure": "a calculated one from the Alexandria database"}, "ground_state": {"method": "r²SCAN", "program": "our DFT code", "energy_above_hull_meV_per_atom": 80, "magnetic_order": "ferromagnetic", "kind_of_order_is_decided_in_this_method": false}, "notes_on_the_results": {"notes": ["The remaining notes are on the crystal's structure and ground state.", "The magnetic order is undecided, since the lowest states are too close to rank with confidence. DFT often gives a metal weak moments that the real one lacks, so this one's may not be real."]}, "run_times": {"this_property": ["Our DFT code, r²SCAN single point with Bader charges (12 atoms, 768 k-points, spin-polarised): 92 s on 16 vCPUs (AMD EPYC)."]}}